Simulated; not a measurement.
{"series": "Interstitial C at the dislocations of 4H-SiC", "what_changes": "the dislocation", "about": "These values are gathered from the members' own records, and the series may have further members that aren't given here. A pair of members is compared in the methods that have both. The methods disagree on it if two put it in opposite orders, each by more than any stated margin, and it's otherwise too close to tell if one is within that margin. Signs are counted likewise. A percentage is null where the mean size is within the margin. Agreement between methods doesn't show that they're right.", "quantities": [{"quantity": "the binding energy at the best place found, with the Fermi level at mid-gap unless a note says otherwise, in eV (positive for attraction)", "methods_and_checks": ["Plane-wave PAW DFT, on periodic arrays of dislocations 1 to 4 nm apart. r²SCAN relaxed the structures, and the other methods are single points. This kind of calculation missed its small check against measurements. In Si, r²SCAN binds neutral O 44% and neutral B 90% more strongly than measured, and neutral Au 53% more weakly, though measurements average over sites. A weaker check of sites, mostly against images of nitride alloys, passed with 9 of 10: in eight cases in GaN, AlN and diamond (four from one experiment) r²SCAN puts the solute on the observed side of the core, as its size alone would, and in GaN it picks the dislocation that gathers more Al, but not the one that gathers more Mg. Binding energies in other hosts, and the charge levels, are unchecked."], "members": [{"member": "basal 30° Shockley partial (C core)", "note": "Its record lists doubts.", "r²SCAN": 4.77, "HSE06": 4.82, "dielectric-dependent r²SCAN hybrid": 4.8}, {"member": "basal 30° Shockley partial (Si core)", "note": "Its charge is +1 at the core and 0 in the perfect crystal.", "r²SCAN": 2.13, "HSE06": 2.29, "dielectric-dependent r²SCAN hybrid": 2.18}, {"member": "basal 90° Shockley partial (C core; double period)", "r²SCAN": 5.42, "HSE06": 5.49, "dielectric-dependent r²SCAN hybrid": 5.47}, {"member": "basal 90° Shockley partial (C core; single period)", "note": "Its record lists doubts.", "r²SCAN": 5.56, "HSE06": 5.65, "dielectric-dependent r²SCAN hybrid": 5.63}, {"member": "basal 90° Shockley partial (Si core; double period)", "note": "Its record lists doubts.", "r²SCAN": 3.68, "HSE06": 3.73, "dielectric-dependent r²SCAN hybrid": 3.63}, {"member": "basal 90° Shockley partial (Si core; single period)", "note": "Its record lists doubts.", "r²SCAN": 3.85, "HSE06": 3.84, "dielectric-dependent r²SCAN hybrid": 3.88}, {"member": "Frank partial of vacancy type (C core)", "note": "Its record lists doubts.", "r²SCAN": 5.14, "HSE06": 5.03, "dielectric-dependent r²SCAN hybrid": 5.03}, {"member": "Frank partial of vacancy type (Si core)", "note": "Its record lists doubts.", "r²SCAN": 5.61, "HSE06": 5.7, "dielectric-dependent r²SCAN hybrid": 5.68}, {"member": "threading edge (a-type) dislocation", "note": "In r²SCAN the clean cell would itself take up charge at that Fermi level, so the neutral line isn't the true reference there. Its record lists other doubts.", "r²SCAN": 8.37, "HSE06": 8.64, "dielectric-dependent r²SCAN hybrid": 8.42}], "agreement": {"margin": 0.03, "all methods": {"on_each_member's_sign": {"agree": 9, "disagree": 0}, "on_each_pair's_order": {"agree": 36, "disagree": 0}}, "HSE06 against r²SCAN": {"on_each_member's_sign": {"agree": 9, "disagree": 0}, "on_each_pair's_order": {"agree": 36, "disagree": 0}, "mean_difference": 0.0733, "mean_absolute_difference_as_percent_of_the_mean_size": 2.0, "mean_absolute_difference_in_changes_between_members_as_percent_of_their_mean_size": 6.2}, "dielectric-dependent r²SCAN hybrid against r²SCAN": {"on_each_member's_sign": {"agree": 9, "disagree": 0}, "on_each_pair's_order": {"agree": 36, "disagree": 0}, "mean_difference": 0.0211, "mean_absolute_difference_as_percent_of_the_mean_size": 1.1, "mean_absolute_difference_in_changes_between_members_as_percent_of_their_mean_size": 3.3}}}]}